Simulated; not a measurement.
{"formula": "Sr12Zn2Co6O25", "space_group": "C2/m", "property": "refractive index and optical absorption", "method": {"name": "r²SCAN+U by independent particles, moved to HSE06's gap, without excitons, local fields, phonons or spin–orbit coupling", "program": "dft", "known_error": "We have no test on magnets, and in our tests on 54 other crystals with direct gaps over 1.2 eV, it missed the refractive index measured below the gap by 3% on average."}, "notes": ["The onsets share the error of HSE06's gap. In our tests on 44 magnetic insulators of 3d metals, HSE06 missed the measured gap, mostly an edge of absorption, by 0.7 eV on average, and was usually too wide.", "Coordinates of k are in the reciprocal axes of the conventional cell.", "The remaining notes are on the crystal's structure and ground state.", "In our tests on oxides, the gap in r²SCAN with a U missed measured ones by 0.5 eV on average, and was about as often too wide as too narrow.", "r²SCAN+U can choose the wrong magnetic order, or give one to a crystal that really has none."], "caution": "Some of these results are doubtful; see the notes after them.", "values": {"refractive_index_at_long_wavelengths": 2.52, "electronic_permittivity": 6.38, "refractive_index_at_589_nm": 1.87, "refractive_index_at_589_nm_by_polarisation": {"along b": 1.54, "along a": 1.61, "perpendicular to the ab plane": 2.45}, "birefringence_at_long_wavelengths": 0.476, "birefringence_at_589_nm": 0.912, "abbe_number": null, "onset_of_direct_absorption_at_1_per_μm_eV": 1.94, "onset_above_band_gap_eV": 0.52, "onset_of_direct_absorption_at_10_per_μm_eV": 1.97, "direct_absorption_at_589_nm_per_μm": 47, "efficiency_of_an_ideal_solar_cell_0.5_μm_thick_by_direct_absorption_percent": 18.1}, "structure": {"cell": {"a": 10.941, "b": 10.942, "c": 10.344, "beta": 105.55}, "sites": [["Sr", "4g", 0, 0.241, 0], ["Sr", "4i", 0.1624, 0, 0.6387], ["Sr", "4i", 0.2408, 0, -0.001], ["Sr", "4i", 0.3436, 0, 0.3609], ["Sr", "8j", 0.0904, 0.2528, 0.3589], ["Zn", "4i", 0.4481, 0, 0.7989], ["Co", "4i", 0.0502, 0, 0.1945], ["Co", "8j", 0.1976, 0.2506, 0.7957], ["O", "2a", 0, 0, 0], ["O", "4i", 0.0949, 0, 0.3798], ["O", "4i", 0.4005, 0, 0.6044], ["O", "8j", 0.0844, 0.1301, 0.8165], ["O", "8j", 0.0904, 0.368, 0.8363], ["O", "8j", 0.1531, 0.2459, 0.6062], ["O", "8j", 0.1729, 0.3688, 0.1652], ["O", "8j", 0.1768, 0.1309, 0.1842]], "relaxed_in": "r²SCAN+U (U = 2.3 eV on Co)", "starting_structure": "a calculated one from the Materials Project"}, "ground_state": {"method": "r²SCAN+U", "program": "dft", "energy_above_hull_meV_per_atom": 27, "magnetic_order": "antiferromagnetic"}, "notes_on_the_results": {"notes": ["Every transition is moved up by 0.98 eV, which makes the least direct gap 1.68 eV, as in HSE06. The band gap in HSE06 is 1.42 eV, and without phonons nothing is absorbed between the two. The calculated cell is nearly 4 copies of a smaller one, whose bands it folds together, so the least direct gap here may be an indirect gap of that smaller cell.", "The transition across r²SCAN+U's least direct gap, at the zone-boundary point k = (0, 0, 0.5) in this cell's folded zone, is forbidden or nearly so: its Kane energy 2|p|²/m is under 0.01 eV. No transition at that point up to 3.0 eV higher has a mean Kane energy of 1 eV.", "Some polarisation reaches 1 per μm at 1.80 eV, and at 2.00 eV all of them do, a spread of 0.19 eV. The first polarisation lies along b and the last perpendicular to the ab plane, 90° apart. In between, the strongest absorption falls back to 0.75 per μm, at 1.87 eV.", "Up to 9 eV, the mean ε₂, smoothed by 0.1 eV, has peaks of 12 at 2.1 eV, 5.1 at 3.3 eV and 2.4 at 6.0 eV.", "Light of 589 nm lies above the direct gap, so the index there is the real part of a complex one, which we haven't tested and which can change fast with the wavelength. The mean index doesn't rise from 656 nm to 486, where it is 3.68 and 2.18, so it has no Abbe number.", "The mean indices, the absorption, its onsets and the efficiency are from n and k averaged over the three principal polarisations, whose permittivities are the eigenvalues of the complex tensor. The electronic permittivity is the mean of those eigenvalues in the static limit, and so needn't be the mean index squared. At 589 nm the three polarisations have indices of 1.54, 1.61 and 2.45, and coefficients 4πk/λ of 70, 70 and 0.98 per μm. The onsets that are given for single polarisations are for linear ones, which needn't be these. Where the polarisations differ much, a real film or powder can be far from their mean, depending on its grains' size and orientation. Strong transitions at lower photon energies push at least one polarisation's ε₁ near or below zero there. Local fields and those transitions' lifetimes would move and weaken that resonance, so the values at this wavelength are only rough.", "Sunlight (AM1.5G) offers 32.0 mA/cm² above the band gap of 1.42 eV, of which a film 500 nm thick on a mirror, with no reflection at its front, absorbs 17.7 by direct transitions. With only the radiative loss of a perfect absorber with that gap, a film's efficiency would be 18.1%. That is as uncertain as the absorption near the edge.", "The shift exceeds the gap that it corrects, so the strength of the absorption near the edge is uncertain. Where that absorption is strong, the index is uncertain too, even at long wavelengths. In a magnet one shift for all transitions is crude, and those within an ion's own shell, which colour many such crystals, are missing."]}, "run_times": {"this_property": ["HSE06 single point with band energies (45 atoms, 12 k-points, bands at 3 k-points, spin-polarised): 2.8 min on 32 vCPUs (AMD EPYC).", "r²SCAN+U single point with independent-particle optics (45 atoms, 75 k-points, 418 bands, k·p interpolation between the k-points, spin-polarised): 4.9 min on 16 vCPUs (AMD EPYC).", "r²SCAN+U single point with independent-particle optics (45 atoms, 75 k-points, 1 k-point for the optics, 147 empty bands, spin-polarised): 7.1 min on 16 vCPUs (AMD EPYC).", "Together these used 4.7 vCPU-hours."]}}